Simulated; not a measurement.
{"formula": "Cs3Rb3NiF8", "space_group": "R-3m", "property": "magnetic ordering temperature, exchange couplings and magnons", "method": {"name": "r²SCAN+U (U = 2.4 eV on Ni) fit to collinear orders' energies, with a classical Monte Carlo", "program": "The DFT code and UppASD 6.0.2", "known_error": "On oxides and fluorides with a U it was mostly too low, and came within a quarter of the measured ordering temperature for 7 of 9 in our first test but only 1 of 11 in a second, where it gave 0.1 to 2 times the measured one, and it was far too high for a ferromagnetic iodide."}, "notes": ["These values belong to the calculated collinear order, which may well not be the real one, and another order would have others.", "The couplings are from the energies of collinear orders, with the relaxed crystal held. 6 runs were made, in cells of up to 30 atoms. The k-meshes have 15 to 18 points.", "The remaining notes are on the crystal's structure and ground state.", "In our tests on five chlorides and bromides, the gap in r²SCAN with a U was up to 1.5 eV too narrow. We have tested no fluoride, whose gap may be several eV too narrow.", "r²SCAN+U can choose the wrong magnetic order, or give one to a crystal that really has none."], "caution": "The crystal's structure or ground state is in some doubt; see the notes after the results.", "structure": {"cell": {"a": 7.861, "c": 19.955}, "sites": [["Cs", "9d", 0.5, 0, 0.5], ["Rb", "9e", 0.5, 0, 0], ["Ni", "3a", 0, 0, 0], ["F", "6c", 0, 0, 0.2568], ["F", "18h", 0.1254, 0.8746, 0.0589]], "relaxed_in": "r²SCAN+U (U = 2.4 eV on Ni)", "starting_structure": "a calculated one from the Alexandria database"}, "values": {"curie_temperature_K": null}, "ground_state": {"method": "r²SCAN+U", "program": "dft", "energy_above_hull_meV_per_atom": 59, "magnetic_order": "ferromagnetic", "kind_of_order_is_decided_in_this_method": false}, "notes_on_the_results": {"notes": ["They are fitted to E = −Σ J e·e over pairs of unit vectors, so a positive J favours parallel spins. There are 2 couplings, out to 8.1 Å, which take in those of longer bonds. The fit misses the energies by 0.00 meV per spin, where those energies span 0.01 meV per spin. The spins are Ni 2.0 μB, by the orders' net moments.", "No coupling reaches 0.01 meV, so its spins are as good as free, and there are no values.", "The remaining notes are on the crystal's structure and ground state.", "The magnetic order is undecided, since the lowest states are too close to rank with confidence. The spins lie 7.9 Å or more apart and hardly couple, so they would be paramagnetic at all but the lowest temperatures."]}, "run_times": {"this_property": ["r²SCAN+U single point, 4 runs (30 atoms, spin-polarised): from 7 s (15 k-points) to 12 s (18 k-points) on 16 vCPUs (AMD EPYC), summing to 34 s.", "r²SCAN+U single point, 2 runs (30 atoms, 16 k-points, spin-polarised): 13 s each on 4 vCPUs (AMD EPYC).", "Together these used 11 vCPU-minutes."]}}